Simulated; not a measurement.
{"formula": "Ta5Mn", "space_group": "P4/mmm", "property": "orbital make-up of the electronic states", "method": {"name": "r²SCAN, with Löwdin's projections of the states", "program": "our DFT code", "known_error": "In our tests on 61 crystals, our DFT code and VASP agreed within 0.05 eV on a centre and 1 point on a share nine times in ten, but another choice of orbitals often changes a share by 10 to 60% of itself, and typically moves a centre by 0.1 eV, or by 0.3 for an early metal's d and 0.7 for a metal's p."}, "notes": ["Our DFT code projects the states on free atoms' orbitals, made orthogonal by Löwdin's method, and our own script averages over energy, so counts and shares are approximate.", "A shell's centre is the mean energy of the middle 80% of its filled states, over all its element's atoms, and its marks are the means around their 10% and 90% points. Its count includes its share of the bonds, so a formally empty shell has one too.", "Energies are from the Fermi level, and states are counted down to −12 eV, or −17 for Ta 5d. A shell may have gaps between its marks, so its centre is a mean and needn't be a level. Weight in a distant band can pull a mark far out, and the centre too.", "Densities of states are of both spins, and are converged to about 5%, except beside narrow peaks and in dips. Those at the Fermi level are averaged over about 0.1 eV, so beside a steep edge they take in its tail.", "The rest of the states lies in shells that aren't named, such as most elements' outer s, or in no orbital, as between the atoms. Most metals' empty p shells aren't projected on, so their neighbours' counts and shares take in part of that weight.", "These states are calculated without spin–orbit coupling, which would split Ta 5d."], "values": {"filled_shells": {"Ta 5d": {"electrons_per_atom": 4.0, "centre_eV": -1.97, "lower_mark_eV": -4.0, "upper_mark_eV": -0.4}, "Mn 3d": {"electrons_per_atom": 5.9, "centre_eV": -1.6, "lower_mark_eV": -3.3, "upper_mark_eV": -0.6}}, "states_at_the_fermi_level_per_eV_per_atom": 0.81, "mean_states_per_eV_per_atom_in_ranges_from_the_fermi_level": {"−1.5 to 0 eV": 1.37, "−0.3 to 0 eV": 1.0, "0 to 0.3 eV": 0.71, "0 to 1.5 eV": 0.68}, "shares_at_the_fermi_level_percent": {"Ta 5d": 73, "Mn 3d": 10, "the rest": 17}, "states_at_the_fermi_level_per_eV_per_atom_of_its_element": {"Ta 5d": 0.71, "Mn 3d": 0.49}}, "structure": {"cell": {"a": 3.18, "c": 9.949}, "sites": [["Ta", "1a", 0, 0, 0], ["Ta", "2g", 0, 0, 0.3507], ["Ta", "2h", 0.5, 0.5, 0.1721], ["Mn", "1d", 0.5, 0.5, 0.5]], "relaxed_in": "r²SCAN", "starting_structure": "a calculated one from the Alexandria database"}, "ground_state": {"method": "r²SCAN", "program": "our DFT code", "energy_above_hull_meV_per_atom": 52, "magnetic_order": "none"}, "notes_on_the_results": {"notes": ["Within 1.5 eV of the Fermi level the density of states, per eV and atom and averaged over about 0.1 eV, is highest (1.59) at −0.80 eV. It stays above half of that from −2.18 to +0.03 eV, which reaches beyond those 1.5 eV. Within 1.5 eV of the Fermi level it is lowest (0.35) at +0.90 eV."]}, "run_times": {"this_property": ["Our DFT code, r²SCAN single point with density of states (6 atoms, 484 k-points, 3,087-point k-mesh for the density of states): 32 s on 4 vCPUs (AMD EPYC)."]}}